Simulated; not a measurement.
{"formula": "Ba3W2O9", "space_group": "R-3m", "property": "vacancy", "of": {"defect": "Ba vacancy", "charge": 0}, "method": {"name": "r²SCAN supercell, relaxed in a fixed cell", "program": "dft", "known_error": "In 25 pure metals the vacancy's energy was 0.3 eV from the measured one on average and up to 1.1 eV off, and five vacancies other than O's in compounds with a gap were 0.2 to 1.1 eV too low; no alloy or metallic compound was checked, and of magnetic compounds only two oxides, whose O vacancies were 0.3 and 0.9 eV too high."}, "notes": ["Only the neutral defect was calculated, though in a crystal with a gap a charged one may cost less.", "An element's sites are numbered in the order in which the structure lists them.", "The values leave out spin–orbit coupling.", "The remaining notes are on the crystal's structure and ground state.", "In a wide-gap oxide of Ti, V, Nb, Ta, Mo or W, the gap in r²SCAN is typically 0 to 15% below the measured edge of absorption, by our tests."], "caution": "Some of these results are doubtful; see the notes after them.", "values": {"formation_energy_with_its_atom_put_in_its_element_eV": null, "element_as": null, "change_of_net_moment_muB": null}, "structure": {"cell": {"a": 5.742, "c": 20.9}, "sites": [["Ba", "3a", 0, 0, 0], ["Ba", "6c", 0, 0, 0.2122], ["W", "6c", 0, 0, 0.3944], ["O", "9e", 0.5, 0, 0], ["O", "18h", 0.1584, 0.8416, 0.5624]], "relaxed_in": "r²SCAN", "starting_structure": "a calculated one from the Open Quantum Materials Database"}, "ground_state": {"method": "r²SCAN", "program": "dft", "energy_above_hull_meV_per_atom": 0, "magnetic_order": "none"}, "notes_on_the_results": {"notes": ["Those differ slightly, which adds to the error of any difference between the runs, and can by itself fail a check.", "Its energy isn't settled. Of the 45 atoms over 5.1 Å away, it moves 2 by more than the 0.5 Å that is allowed. The largest such move is O's 1.25 Å, so the supercell may be too small for it, or the crystal unstable. In a supercell of 84 atoms that repeats every 11.2 Å, the calculation gave 9.52 eV for the vacancy on Ba2, against bcc Ba (space group Im-3m). The vacancy is set against the supercell relaxed without it, which lies 0.02 eV under the undistorted crystal. A lone vacancy's energy in this crystal may be very different, so nothing here counts as a value. A learned potential (PET-OMat) gave DFT its first guess. Seven further starting structures for DFT had a new bond between two of the vacancy's anions. One of those gave the lowest form. Its lead over the other forms may include the crystal's own gain."]}, "run_times": {"this_property": ["The learned potential PET-OMat, relaxations of a supercell with a vacancy (83 atoms, 2 defect positions): 2.1 min on 16 vCPUs (AMD EPYC).", "r²SCAN relaxation in a fixed cell, 14 runs (8 k-points): from 32 s (83 atoms, 5 steps) to 5.8 min (83 atoms, spin-polarised, 30 steps) on 16 vCPUs (AMD EPYC), summing to 22 min.", "r²SCAN single point, 28 runs: from 32 s to 1.9 min (both of those: 83 atoms, 8 k-points, spin-polarised) on 16 vCPUs, summing to 27 min.", "r²SCAN single point, 2 runs (14 atoms): 13 s (48 k-points) and 14 s (108 k-points) on 4 vCPUs (AMD EPYC).", "r²SCAN single point (83 atoms, 8 k-points, spin-polarised): 2.7 min on 16 vCPUs (AMD EPYC).", "Together these used 14 vCPU-hours.", "Its runs, timed or not, include those on the perfect crystal, but not any shared ones behind its element's energy."]}}